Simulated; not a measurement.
{"formula": "Sb2Se3", "space_group": "R-3m", "property": "barrier to an ion's migration", "of": {"ion": "Se", "charge": -2, "mechanism": "vacancy", "path": "the easiest"}, "method": {"name": "HSE06 in a supercell, on paths from nudged elastic bands in the learned potential PET-MAD", "program": "The DFT code, with UPET 0.3.1 and ASE 3.30 for the paths", "known_error": "In our tests on 21 barriers of charged defects in insulators, nearly all of them vacancies, HSE06 missed the measured one by 0.16 eV on average and was too low in 17, where r²SCAN missed by 0.13 eV."}, "notes": ["The barrier is the least energy, above the lowest form of one isolated vacancy, at which the hops that were found join into an endless path. The energy to make the vacancy, its binding to other defects, and zero-point motion are left out.", "The potential's own figures come from structures that the learned potential PET-MAD relaxed and DFT didn't. The potential was trained on r²SCAN, and has no notion of charge.", "HSE06 samples the supercell's whole zone with a mesh of 4 k-points.", "An element's sites are numbered in the order in which the structure lists them.", "The search follows a limited number of forms and hops, and can miss a lower path.", "Fixed settings of the search for hops, unless a run says otherwise: BFGS relaxes the defect's forms to 0.015 eV/Å or for 150 steps, whichever comes first. Each hop is first relaxed halfway along, in up to 5 of the roomiest ways past the atoms in between. Only hops that may bear on a barrier, and a few more, get a band, by one of those ways. Another way gets one only if its middle lies below that band's top, so a lower way can be missed. A band starts with 5 to 9 images between its ends, and has springs of 1 eV/Å² and the improved tangent. FIRE moves it to 0.3 eV/Å or for 25 steps, and then, with its top image climbing and looser limits for the others, to 0.04 eV/Å or for 80 steps. A band that passes a resting place is split there. A top image that hasn't settled is then moved on its own, by BFGS. A hop is given up if its ends relax to other places, if over 0.12 eV/Å is left on its top image, or if an atom jumps over 2.2 Å between images. In a larger cell BFGS relaxes each form and saddle to 0.01 eV/Å or for 110 steps, with a saddle kept from moving along its unstable mode, or along its band if none is found. It counts as lost there if its fastest atom's distance to one of its 4 nearest neighbours changes by over 0.3 Å. Any band still running 120 minutes into the search is stopped, and so is any relaxation at 180 minutes.", "Fixed settings of the denser bands in PET-MAD: up to 12 hops that still have no saddle, and may decide the easiest path or the barrier that was asked for, get such bands from two starts, and keep the lower. Those have 7 to 35 images between their ends, whatever number the run has set, and springs of 5 eV/Å². FIRE moves them whole for up to 250 steps, and only then do their top images climb, by BFGS. They are given up 220 minutes into the search, and in this potential the search's other two limits on time are 180 minutes longer than usual.", "Fixed settings of DFT's correction of a hop: it takes up to 10 quasi-Newton steps, which start from the potential's force constants and move no atom over 0.2 Å. They end once the next is predicted to change the energy by under 0.02 eV, or 0.06 after the last that is allowed, and that change is added. A saddle whose first forces reach 0.15 eV/Å (rms) is also tested by a step off it, if any step is left. HSE06 takes its own such steps after the semilocal functional's, from that one's geometry and force constants wherever it has settled the cell.", "The values leave out spin–orbit coupling.", "The remaining notes are on the crystal's structure and ground state.", "With spin–orbit coupling a gap in r²SCAN+rVV10 is usually too narrow, so it needn't be nearer the real one than the gap without."], "caution": "Some of these results are doubtful; see the notes after them.", "values": {"barrier_eV": 0.26, "path_crosses_the_crystal": "in the ab plane", "hops_calculated_in_DFT": [{"between": "Se2 and Se2", "length_Å": 3.66, "saddle_above_the_lowest_form_eV": 0.26}], "energy_above_the_lowest_form_eV": {"Se2": 0.0, "Se1": 0.03}, "neighbours_of_the_moving_ion": {"at_the_limiting_saddle": "2 Sb at 2.61 Å and 4 Se at 3.40 to 3.80 Å", "nearest_other_atom_there": "Sb at 3.84 Å", "nearest_Sb_there_had_they_not_moved": "3.28 to 3.38 Å", "nearest_Sb_when_it_is_on_its_lattice_site": "3 at 2.79 Å"}, "by_the_learned_potential_alone": {"barrier_without_size_correction_eV": 0.67, "energies_along_the_limiting_hop_without_size_correction_eV": [0.1, 0.29, 0.52, 0.66, 0.67, 0.67, 0.57, 0.32, 0.12], "limiting_hop_bows_by_Å": 0.3}}, "structure": {"cell": {"a": 4.03, "c": 28.992}, "sites": [["Sb", "6c", 0, 0, 0.3981], ["Se", "3a", 0, 0, 0], ["Se", "6c", 0, 0, 0.2153]], "relaxed_in": "r²SCAN+rVV10", "starting_structure": "a calculated one from the Open Quantum Materials Database"}, "ground_state": {"method": "r²SCAN+rVV10", "program": "dft", "energy_above_hull_meV_per_atom": 17, "magnetic_order": "none"}, "notes_on_the_results": {"notes": ["The supercell has 80 atoms and repeats every 13.4 Å, with the crystal's lattice held. The vacancy is made by removing Se²⁻, against a uniform background charge, so no polaron goes with it. The lattice is r²SCAN+rVV10's, and HSE06's own could give another barrier. Nothing is added to HSE06 for the dispersion forces that the ground state's method has. The potential has no notion of charge, so its own energies may be those of another charge.", "As the potential relaxes it in this supercell, without DFT, the vacancy is lowest at Se1. It is 0.08 eV higher at Se2.", "The potential's figures are counted from its own lowest form, which it puts 0.08 eV below the one that is lowest in HSE06.", "The barrier isn't corrected for the strain between the defect and its periodic copies, which is often worth 0.1 eV. The potential's correction, from a cell of 320 atoms (21.0 Å), wasn't applied, since the potential misses HSE06's energy for a form or saddle here by over 0.2 eV. The potential's own barrier is about the same in both cells, at 0.67 and 0.68 eV.", "For comparison, r²SCAN+rVV10 by the DFT code puts the limiting saddle 0.33 eV above the same form of the vacancy, in the same supercell, where HSE06 has 0.26.", "On the vacancy as r²SCAN+rVV10 had relaxed it, HSE06 found forces of 0.15 eV/Å (rms), and took 4 steps, which moved atoms by up to 0.16 Å. On the saddle as r²SCAN+rVV10 had relaxed it, HSE06 found forces of 0.15 eV/Å (rms), and took 3 steps, which moved atoms by up to 0.13 Å.", "Of 6 candidate hops, the potential has a finished band for 5. With no correction for the cell's size, it has the limiting hop's top at 0.67 eV. The lowest hops that this calculation left to the potential are one from Se1 to Se1, of 4.03 Å along a, with its top at 1.31 eV; one from Se2 to Se2, of 4.03 Å along a, at 1.39 eV; one from Se2 to Se1, of 4.14 Å, at 1.84 eV. Those with no finished band include one from Se2 to Se1, of 5.78 Å, whose roughly relaxed middle lies at 1.44 eV.", "HSE06's barrier was sought only for the easiest path. In the semilocal functional, the easiest path takes 0.52 eV, and joining hops into one network in all three directions takes 1.52 eV, by a calculation that rests partly on structures which only the potential relaxed.", "To the potential this lattice is squeezed, with a mean pressure of 1.0 GPa, which can shift its own values.", "In the supercell the potential has 0.67 eV for the saddle that limits its own easiest path, and on the same structures, with no atom moved, a second potential, PET-OMat, has 1.01 eV.", "The remaining notes are on the crystal's structure and ground state.", "The crystal lies 17 meV per atom above another structure of this formula, a measured one (COD 1537807) in space group Pnma, whose strongest bonds, judged by their lengths, form chains.", "In r²SCAN+rVV10, a gap as narrow as this crystal's is often half the real one, or less."]}, "run_times": {"this_property": ["HSE06 single point (5 atoms, 100 k-points): 9 s on 16 vCPUs (AMD EPYC).", "HSE06 single point, 14 runs (79 atoms, 4 k-points, charged cell): 77 s to 2.6 min each on 32 vCPUs (AMD EPYC), summing to 29 min.", "The learned potential PET-MAD, relaxations and nudged elastic bands for a vacancy's hops, then single points of the smaller cell in PET-OMat (79 atoms, at least 5 paths, minima and saddles relaxed again with 319 atoms): 12 min on 16 vCPUs (AMD EPYC).", "The learned potential PET-MAD, finite-difference Hessian to precondition DFT's steps, 3 runs (79 atoms): 49 to 58 s each on 4 vCPUs (AMD EPYC), summing to 2.6 min.", "r²SCAN+rVV10 single point, 14 runs (79 atoms, 4 k-points, charged cell): 16 to 40 s each on 16 vCPUs (AMD EPYC), summing to 6.4 min.", "Together these used 21 vCPU-hours."]}}